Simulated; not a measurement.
{"formula": "YZn", "space_group": "Pnma", "property": "magnetic moments under pressure", "method": {"name": "r²SCAN, from cells of slightly less and more volume with the shape and atoms relaxed, at 0 K", "program": "dft", "known_error": "In our tests of r²SCAN on three strongly magnetic metals, the net moment's fall with pressure was within 12% of the measured one in two of them, but three times too small in YFe₂, and in 29 crystals whose d ln m/d ln V was 1 or more, another meta-GGA found no magnetic order in half, and typically differed by a factor of two in the rest."}, "caution": "The crystal's structure or ground state is in some doubt; see the notes after the results.", "structure": {"cell": {"a": 6.931, "b": 4.501, "c": 5.993}, "sites": [["Y", "4c", 0.1696, 0.25, 0.1331], ["Zn", "4c", 0.0412, 0.25, 0.6292]], "relaxed_in": "r²SCAN", "starting_structure": "a calculated one from the Open Quantum Materials Database"}, "values": {"log_moment_slope_with_log_volume": -0.57, "hydrostatic_bulk_modulus_GPa": 62.0}, "measured": ["Measured on YZn (Pm-3m): bulk modulus 62 GPa.", "Measured on YZn (Pm-3m): bulk modulus 64.2 GPa (single crystal, from single-crystal elastic constants)."], "ground_state": {"method": "r²SCAN", "program": "dft", "energy_above_hull_meV_per_atom": 26, "magnetic_order": "ferromagnetic"}, "notes_on_the_results": {"notes": ["With 2% less and more volume (steps of 0.02 in ln V), and the shape and atoms relaxed, in the same magnetic order, the pressure changes by +1.29 and −1.19 GPa, which is a bulk modulus of 62.0 GPa. Each 1% of volume changes a by 0.48%, b by 0.25% and c by 0.27%.", "The integral of the spin density's size, which is 0.23 μB per atom, changes by +1.11% when squeezed and by −1.18% when stretched, so d ln m/d ln V is −0.57. The net moment changes by +0.009 and −0.010 μB per formula unit.", "The remaining notes are on the crystal's structure and ground state.", "The crystal lies 26 meV per atom above another structure of this formula, a measured one (COD 1541248) in space group Pm-3m.", "DFT often gives a metal weak moments that the real one lacks, so this one's may not be real."]}, "run_times": {"this_property": ["r²SCAN relaxation in a fixed cell, 6 runs (8 atoms, 480 k-points, spin-polarised): from 23 s (1 step) to 63 s (4 steps) on 16 vCPUs (Intel Xeon), summing to 4.1 min."]}}